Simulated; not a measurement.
{"formula": "MnGaNbO6", "space_group": "P4_2nm", "property": "magnetic ground state among collinear orders", "method": {"name": "r²SCAN+U (U = 1.7 eV on Mn)", "program": "dft", "known_error": "On oxides and halides with a U in our tests, it told rightly whether a magnet has a net moment or is an antiferromagnet in 158 of 184, missed measured ordered moments by 0.3 μB on average, and gave an order to 10 of 11 that really have none. Its competing phases and elements may have used one too. Put on one zero, their energies agreed within 0.13 meV per atom in nine of ten, but about one magnetic run in fifty ended in another state."}, "notes": ["The moments are spins alone, and a site's is that within a sphere whose radius is about 0.4 of its atom's shortest bond.", "In our tests on oxides, the gap in r²SCAN with a U missed measured ones by 0.5 eV on average, and was about as often too wide as too narrow."], "caution": "Some of these results are doubtful; see the notes after them.", "values": {"magnetic_order": "antiferromagnetic", "kind_of_order_is_decided_in_this_method": true, "net_moment_μB_per_formula_unit": 0.0, "site_moments_μB": {"Mn": [2.61, -2.61]}, "list_of_orders": [{"order": "the ground state's order (spins opposed in all of the Mn–Mn pairs at 4.57 Å and half at 5.50 Å)", "energy_meV_per_magnetic_atom": -2.3}, {"order": "parallel spins", "energy_meV_per_magnetic_atom": 0}, {"order": "spins opposed in half of the Mn–Mn pairs at 4.57 Å and half at 5.50 Å", "energy_meV_per_magnetic_atom": 0.6}, {"order": "spins opposed in none of the Mn–Mn pairs at 4.57 Å and half at 5.50 Å", "energy_meV_per_magnetic_atom": 2.4}]}, "structure": {"cell": {"a": 4.569, "c": 8.895}, "sites": [["Mn", "2a", 0, 0, 0], ["Ga", "2a", 0, 0, 0.3318], ["Nb", "2a", 0, 0, 0.665], ["O", "4c", 0.1907, 0.1907, 0.1615], ["O", "4c", 0.1932, 0.1932, 0.8375], ["O", "4c", 0.2046, 0.2046, 0.5011]], "relaxed_in": "r²SCAN+U (U = 1.7 eV on Mn)", "starting_structure": "a calculated one from the Alexandria database"}, "ground_state": {"method": "r²SCAN+U", "program": "dft", "energy_above_hull_meV_per_atom": 33}, "notes_on_the_results": {"notes": ["By their coarse meshes of k-points, the list's energies can be several meV off.", "Spins are opposed in all of the Mn–Mn pairs at 4.57 Å and in half at 5.50 Å. The spins form (111) layers 1.5 Å apart, two up and two down.", "This is the lowest state found from eight collinear starts. The list's distances and energies, per Mn, are from rougher runs with fewer k-points, on the structure relaxed from parallel spins. With the full k-points, and relaxed only where that promised a gain, this state lies 2.3 meV per Mn below parallel spins. Relaxing this order promised next to no gain, so its structure is the one to which the parallel start relaxed. The list leaves out further states, from +4.9 up."]}}